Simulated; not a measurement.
{"formula": "Ba2CrO4", "space_group": "P2_1/c", "property": "a calculation that gave no result", "of": {"calculation": "magnetocrystalline anisotropy", "settings": {"functional": "r2SCAN", "self-consistent": false}}, "method": {"name": "magnetocrystalline anisotropy, for the crystal as relaxed in r²SCAN+U (U = 1 eV on Cr)", "program": "dft"}, "notes": ["The remaining notes are on the crystal's structure and ground state.", "In our tests on oxides, the gap in r²SCAN with a U missed measured ones by 0.5 eV on average, and was about as often too wide as too narrow.", "r²SCAN+U can choose the wrong magnetic order, or give one to a crystal that really has none.", "With a U, an order of the d orbitals can distort a crystal far more than it really does."], "caution": "The crystal's structure or ground state is in some doubt; see the notes after the results.", "structure": {"cell": {"a": 5.972, "b": 7.636, "c": 11.801, "beta": 117.61}, "sites": [["Ba", "4e", 0.0358, 0.0023, 0.3035], ["Ba", "4e", 0.3156, 0.1533, 0.0742], ["Cr", "4e", 0.3367, 0.7184, 0.0803], ["O", "4e", 0.1477, 0.678, 0.6404], ["O", "4e", 0.2198, 0.6847, 0.4246], ["O", "4e", 0.2992, 0.0089, 0.5758], ["O", "4e", 0.3451, 0.217, 0.8346]], "relaxed_in": "r²SCAN+U (U = 1 eV on Cr)", "starting_structure": "a measured one from the Crystallography Open Database"}, "ground_state": {"method": "r²SCAN+U", "program": "dft", "energy_above_hull_meV_per_atom": 0, "magnetic_order": "ferrimagnetic", "kind_of_order_is_decided_in_this_method": false}, "notes_on_the_results": {"notes": ["The anisotropy is not settled, since the spins' response to spin–orbit coupling comes out unstable. An unstable response may be the method's fault, or the calculated collinear order may be no minimum.", "The remaining notes are on the crystal's structure and ground state.", "The crystal's relaxation began in space group Pna2_1 with 28 atoms in the primitive cell, and didn't keep that symmetry.", "The magnetic order is undecided, since the lowest states are too close to rank with confidence."]}, "run_times": {"this_calculation": ["r²SCAN single point with force-theorem magnetic anisotropy, stopped by an error, 3 runs (28 atoms, 24 k-points, spin-polarised): 1.9 to 4.0 min each on 16 vCPUs (AMD EPYC), summing to 8.1 min."]}}